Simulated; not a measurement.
{"step": "Sc(acac)2* + H* → Sc(acac)* + Hacac*", "abbreviations": {"Hacac": "acetylacetone (enol), C5H8O2", "acac": "acetylacetonate, C5H7O2"}, "face": "ScSi(010)", "about": "Part of a network of reactions for the thermal atomic layer deposition of ScSi on itself. The slab was cut from the crystal at rev-vdW-DF2's lattice (a = 3.975, b = 9.870, c = 3.658 Å), and is 7.6 Å thick, with its lowest 50% of atoms held and Sc and Si outermost. In rev-vdW-DF2 it had the lowest surface energy of 26 endings of 9 low-index faces that aren't polar, each in its smallest cell, at chemical potentials midway between those of the film's equilibria with its two neighbouring solids. In rev-vdW-DF2's tests of this slab with Cl, CO and an adatom, a finer k-mesh than the energies' moved an energy of adsorption by up to 0.01 eV (0.6%), a wider cell (where the site was the same) by 0.007 eV (0.3%), and more held layers by 0.02 eV (1.1%), where the percentages are of those energies' mean size. Its low work function can bring the program's warning of density in the vacuum, but 7.5 Å more vacuum moved the energies of HN(CH₃)₂, CH₃ and Br by at most 0.001 eV (0.1% of their binding).", "method": "Plane-wave PAW DFT in our DFT code. rev-vdW-DF2 made the structures and vibrations, from starts that learned potentials proposed, and r²SCAN+rVV10, optB88-vdW and RPBE are single points on those structures. optB88-vdW is close kin to rev-vdW-DF2, so their agreement shows little, and RPBE has no dispersion, so it binds large fragments too weakly. A star marks what is adsorbed. Each fragment is alone in its cell on a clean face, where a film that grows is crowded and rough. Energies are electronic, with no zero-point energy unless they say so. The slab is Sc44Si44, with its lowest 44 atoms held, in a cell of 1.60 nm² by 25 Å, with a dipole correction. Its k-mesh is 2×2 shifted for structures and 2×2 shifted for energies, which are extrapolated from a Gaussian smearing of 0.2 eV. Each energy had a search for lower electronic states. rev-vdW-DF2's also tested for a magnet, and the other methods have spin only where it found one. Wavenumbers are with the slab held still, so by the reduced mass the stretch of a bond to one of its atoms is too low, by up to about half where that atom is much the lighter. Reactants and products are each at their lowest found, and apart, from runs that aren't among those timed here. Atoms count as bonded within 1.22 times the sum of their covalent radii plus 0.1 Å, and hollows of different stacking aren't told apart.", "search": "The learned potential PET-MAD began 32 scans, and refined the lowest. Another learned potential climbed from 32 copies of the lowest tops. DFT tried 2 of the lowest paths, and a lower one may exist. Moves between sites and conformers are taken to be faster than the step. One calculator jumped between all these structures, which is the likely cause of any warning on its trajectory's energy.", "known_errors": ["Against 15 barriers of small molecules on Ru, Rh, Ir and NiAl, derived from measurements (three are those of functionals that match molecular beams, one of them RPBE), the mean absolute error was 0.41 eV (46% of the mean size) in rev-vdW-DF2, 0.50 (55%) in r²SCAN+rVV10, 0.35 (39%) in optB88-vdW and 0.16 (18%) in RPBE. On average rev-vdW-DF2 put the 7 from the gas 0.56 eV (77%) too low, the 5 splittings on the surface 0.29 eV (31%) too low and the 3 recombinations 0.28 eV (22%) too high. In rev-vdW-DF2, 29 differences between them of over 0.2 eV (0.87 on average) were 58% off, and 86% had the right sign. So rev-vdW-DF2 missed our pass mark (0.2 eV and 25%, with differences under 50% off and 85% right in sign). RPBE met it. Trends between faces are barely tested. No measured case had a halogen, a precursor or a large ligand, or was on Mo or a silicide.", "In all 26 whole reactions that were checked against tabulated enthalpies (of metal halides, carbonyls and RuO₄), all four methods put the way from the gaseous precursor to the film too far uphill, by a mean 1.6 to 1.9 eV a molecule (47% to 57% of the mean size). Their spread doesn't show this error, and how it's shared among the steps is unknown.", "A random 162 steps were searched again on PET-MAD alone, about three times as hard and from another seed. In rev-vdW-DF2 its top was over 0.1 eV lower (about 14% of a typical barrier) in 24, and that much higher in 11. Only 10 of the lower ones were converged saddles that lead to the products, and those were at most 0.5 eV lower.", "As a test of the program alone, VASP made r²SCAN+rVV10 single points on the same structures for 1099 steps of smaller fragments without spin. Its barriers differed from our DFT code's by a mean 0.004 eV (0.6% of their mean size), and by at most 0.03."], "outcome": "The top is a saddle that was converged on DFT's forces, with a negative curvature along its mode. DFT relaxations from its two sides gave the structures before and after it. Those could stop at 0.05 eV/Å, so either may be a shelf and no true minimum. It's the highest point of a path of several stages, not all of which DFT followed.", "top_above_the_reactants_eV": {"rev-vdW-DF2": 3.12, "r²SCAN+rVV10": 3.43, "optB88-vdW": 3.2, "RPBE": 3.47, "range": "0.35 eV, 11% of their mean size (0.31 eV without RPBE)"}, "reaction_energy_eV": {"rev-vdW-DF2": 2.6, "r²SCAN+rVV10": 2.65, "optB88-vdW": 2.77, "RPBE": 2.48, "range": "0.29 eV, 11% of their mean size (0.17 eV without RPBE)", "signs": "agree"}, "rates": {"about": "By transition-state theory, at kT/h over the highest in free energy of the top and the two sides, with no tunnelling, diffusion or count of equivalent paths. Where two fragments meet, a constant is per site, and is to be multiplied by both coverages. The adsorbate's atoms vibrate harmonically on a rigid slab, with imaginary modes and those under 50 cm⁻¹ raised to that, which understates the entropy of what is loosely bound.", "°C": [200, 300, 400], "forward": {"rev-vdW-DF2_zero_point_change_to_the_top_eV": -0.1, "rev-vdW-DF2_prefactor_over_the_top_at_300_°C_per_s": "1.3e+13", "log10_rate_constant_per_s": {"rev-vdW-DF2": [-19.2, -13.5, -9.4], "r²SCAN+rVV10": [-22.4, -16.2, -11.7], "optB88-vdW": [-20.0, -14.2, -10.0], "RPBE": [-22.8, -16.5, -12.0], "range": [3.6, 3.0, 2.6], "range_without_RPBE": [3.2, 2.7, 2.3]}}, "backward": {"rev-vdW-DF2_zero_point_change_to_the_top_eV": -0.23, "rev-vdW-DF2_prefactor_over_the_top_at_300_°C_per_s": "5.5e+12", "log10_rate_constant_per_s": {"rev-vdW-DF2": [9.6, 10.2, 10.6], "r²SCAN+rVV10": [6.8, 7.9, 8.7], "optB88-vdW": [10.5, 10.9, 11.3], "RPBE": [4.6, 6.1, 7.2], "range": [5.9, 4.8, 4.1], "range_without_RPBE": [3.7, 3.0, 2.6]}}}, "in_rev-vdW-DF2": {"apart": {"Sc(acac)2*": "Sc to 4 Sc and 1 Si; O to 1 Sc (×4); C to 1 Sc", "H*": "H to 2 Sc", "Sc(acac)*": "Sc to 4 Sc and 1 Si; O to 1 Sc (×2)", "Hacac*": "C to 1 Sc (×3); H to 1 Sc; O to 1 Sc (×2)"}, "along_the_path": {"before": {"eV_against_the_top_on_the_structures_mesh": -2.34, "parting_Sc1–O21_Å": 2.04, "forming_O29–H30_Å": 2.78, "bonded": "Sc to 4 Sc and 1 Si; O to 1 Sc (×3); C to 1 Sc (×4); O to 2 Sc; H to 1 Sc"}, "top": {"eV_against_the_top_on_the_structures_mesh": 0.0, "parting_Sc1–O21_Å": 2.08, "forming_O29–H30_Å": 1.21, "bonded": "Sc to 4 Sc and 1 Si; O to 1 Sc (×4); C to 1 Sc (×4); H to 1 Sc"}, "after": {"eV_against_the_top_on_the_structures_mesh": -1.22, "parting_Sc1–O21_Å": 2.09, "forming_O29–H30_Å": 0.98, "bonded": "Sc to 4 Sc and 1 Si; C to 1 Sc (×3); O to 1 Sc (×4)"}}, "at_the_top": {"bonds_to_the_slab_Å": {"Sc1–Si(s)": [2.64], "Sc1–Sc(s)": [3.26, 3.3, 3.33, 3.38], "O7–Sc(s)": [2.16], "C10–Sc(s)": [2.46], "O15–Sc(s)": [2.13], "C20–Sc(s)": [2.67], "O21–Sc(s)": [2.15], "C24–Sc(s)": [2.52], "C25–Sc(s)": [2.79], "O29–Sc(s)": [2.11], "H30–Sc(s)": [2.29]}, "own_bonds_Å": {"C2–C6": 1.5, "Sc1–O7": 2.08, "C6–O7": 1.39, "C6–C8": 1.37, "C8–C10": 1.44, "C10–C11": 1.52, "Sc1–O15": 2.01, "C10–O15": 1.41, "C16–C20": 1.51, "Sc1–O21": 2.08, "C20–O21": 1.39, "C20–C22": 1.41, "C22–C24": 1.43, "C24–C25": 1.51, "C24–O29": 1.4, "O29–H30": 1.21}, "bader_charge_e": -2.01, "bader_charges_e": {"Sc1": 1.68, "C2": 0.03, "C6": 0.4, "O7": -1.24, "C8": -0.04, "C10": 0.25, "C11": 0.04, "O15": -1.2, "C16": 0.03, "C20": 0.37, "O21": -1.25, "C22": -0.1, "C24": 0.3, "C25": -0.0, "O29": -1.11}, "work_function_eV": {"clean": 2.94, "with_it": 3.1}, "d_band_centre_of_the_bonded_atoms_when_clean_eV": 1.38, "largest_move_of_a_slab_atom_Å": 0.26, "wavenumbers_cm-1": "1270i 57 72 82 90 95 111 117 143 162 173 180 190 202 203 208 214 225 228 234 245 261 296 303 305 313 353 362 371 393 410 445 477 504 510 554 593 622 636 770 802 812 829 849 859 943 953 986 994 1011 1016 1022 1030 1042 1065 1096 1160 1164 1225 1270 1282 1297 1348 1358 1360 1361 1384 1409 1411 1415 1426 1431 1436 1478 1495 1545 2693 2864 2891 2896 2906 2933 2947 2947 2983 2997 2998 3011 3021 3038", "structure_Å": "Sc1 0.00 0.00 2.10; C2 -1.37 -3.93 3.44; H3 -0.84 -4.63 2.77; H4 -2.32 -4.38 3.73; H5 -0.74 -3.83 4.34; C6 -1.58 -2.59 2.79; O7 -0.41 -2.03 2.28; C8 -2.76 -1.89 2.88; H9 -3.59 -2.45 3.31; C10 -3.07 -0.54 2.49; C11 -4.15 0.17 3.28; H12 -5.03 -0.48 3.42; H13 -4.49 1.09 2.78; H14 -3.78 0.46 4.29; O15 -1.98 0.31 2.23; C16 1.06 4.06 3.19; H17 1.74 4.91 3.33; H18 0.72 3.71 4.18; H19 0.17 4.43 2.65; C20 1.71 2.92 2.44; O21 0.82 1.91 2.14; C22 3.10 2.73 2.55; H23 3.62 3.57 3.04; C24 3.97 1.65 2.23; C25 5.28 1.51 2.97; H26 5.19 0.82 3.83; H27 5.65 2.49 3.33; H28 6.11 1.06 2.36; O29 3.46 0.42 1.82; H30 2.54 -0.12 2.37; Si(s) 0.00 -0.10 -0.54; Sc(s) 2.69 -0.58 0.13; Sc(s) -0.34 -2.74 0.24; Sc(s) 0.40 2.58 0.14; Sc(s) -2.69 0.35 0.23; Sc(s) 5.44 1.50 0.19"}}, "notes": ["Whatever has over nine atoms other than H is in a wider cell than the rest. Each energy is taken against its own cell's clean slab."], "run_times": ["a search for a fragment's poses with the learned potential PET-MAD (117 atoms): 1,195 s on 16 vCPUs (AMD EPYC).", "a search for a step's saddles with the learned potential PET-MAD (118 atoms): 3,325 s on 16 vCPUs (AMD EPYC).", "rev-vdW-DF2 search for a saddle and its ends in our DFT code, with the learned potential PET-MAD choosing the steps (118 atoms): 5,693 s on 16 vCPUs (Intel Xeon).", "rev-vdW-DF2 relaxation of a slab in our DFT code (88 atoms): 95 s on 16 vCPUs (Intel Xeon).", "rev-vdW-DF2 single point on a slab in our DFT code, with a search for lower electronic states, 3 runs (88 to 118 atoms): 84 to 977 s each on 16 vCPUs (AMD EPYC, Intel Xeon).", "r²SCAN+rVV10 single point on a slab in our DFT code, with a search for lower electronic states, 2 runs (88 to 118 atoms): 126 to 321 s each on 16 vCPUs (AMD EPYC, Intel Xeon).", "optB88-vdW single point on a slab in our DFT code, with a search for lower electronic states, 2 runs (88 to 118 atoms): 48 to 83 s each on 16 vCPUs (Intel Xeon).", "RPBE single point on a slab in our DFT code, with a search for lower electronic states, 2 runs (88 to 118 atoms): 29 to 42 s each on 16 vCPUs (AMD EPYC).", "searches for saddles and their ends with a learned potential, and not DFT (118 atoms): 20 s on one shared H100.", "rev-vdW-DF2 force constants of an adsorbate by finite differences in our DFT code, 5 runs (118 atoms): 794 to 4,343 s each on 16 vCPUs (AMD EPYC, Intel Xeon)."]}